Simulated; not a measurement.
{"material": "amorphous La₅₆Al₄₄ oxide", "family": "amorphous high-κ oxides", "design": {"base": "La", "second": "Al", "second_percent": 44, "third": null, "third_percent": 0, "fourth": null, "fourth_percent": 0, "nitrogen": 0}, "nominal_atomic_percent": {"Al": 17.6, "La": 22.4, "O": 60.0}, "method": "One cell of this glass, which learned potentials quenched from the melt and DFT then relaxed. One cell's values scatter about the glass's. Springs kept the hot anions from pairing. So fast a quench leaves more disorder than a real glass has, and the composition may really crystallise or unmix. VASP then calculated the cells in r²SCAN+rVV10 at one k-point, without spin. A cell counts as relaxed if no force is over 0.15 eV/Å. A learned potential proposes how the ions follow a strain or a field, and directions in which it slides are pinned. That can leave one cell's modulus a fifth too high. The moduli are Voigt's averages, an upper bound. Neighbours are counted within 1.32 times the cation's usual distance to its three nearest anions, and their means are over the cations. The mean bond length averages each kind of bond's median. The formation energy is from the elements' crystals and molecules, whose runs had their own cutoff and k-meshes, with no correction. The electrons' responses are plain r²SCAN's. The spectrum is of independent electrons on a finer mesh, with the empty bands raised by HSE06's shift. Tauc's line is fitted where α is 30,000 to 200,000 per cm, and no gap is given where it ends well below the cells' lowest transitions. The index is at 633 nm, from ε∞ in a finite field, with that spectrum's dispersion.", "check_against_measurements": {"summary": "Against measurements on dense films and bulk glasses of oxides and oxynitrides, this method's mean error, and its root-mean-square error in a change, were: density 1% low and 5% (45 cases); Young's modulus 18% low and 21% (29 cases); index 1% high and 3% (34 cases); dielectric constant κ 3% low and 37% (76 cases); Tauc gap 13% low and 23% (31 cases, and 1 with no value). Over amorphous materials of all sorts, they were 1% high and 2% for 50 bond lengths, and 1% high and 13% for 53 coordination numbers. No formation energy or thermal conductivity was compared.", "properties": {"density": {"bar": "met", "least_change_taken_as_resolved": "12%"}, "Young's modulus": {"bar": "missed, with an error in a change of 21% (23% among films), against a bar of 11% and 64% for predicting no change", "least_change_taken_as_resolved": "26%"}, "refractive index": {"bar": "missed, with an error in a change of 4.1% among films, against a bar of 3.5% and 19% for predicting no change", "least_change_taken_as_resolved": "7%"}, "dielectric constant κ": {"bar": "missed, with an error in a change of 37% (45% among films), against a bar of 15% and 90% for predicting no change", "least_change_taken_as_resolved": "57%"}, "Tauc gap": {"bar": "missed, with an error in a change of 23%, against a bar of 9% and 39% for predicting no change", "least_change_taken_as_resolved": "26%"}, "mean bond length": {"bar": "missed, with an error in a change of 2.7% among films, against a bar of 2% and 22% for predicting no change", "least_change_taken_as_resolved": "4%"}, "mean coordination number": {"bar": "missed, with an error in a change of 13% (15% among films), against a bar of 10% and 69% for predicting no change", "least_change_taken_as_resolved": "17%"}}}, "known_limit": "In the comparison with measurements, five of nine films with much La or Zr had a calculated κ of 1.6 to 1.8 times the measured one, though two of LaLuO₃ had a third too little. So a rise in κ that comes from adding either may not be real.", "atoms_in_the_cell": {"Al": 18, "La": 22, "O": 60}, "density_g_per_cm3": 4.981, "youngs_modulus_gpa": 87.67, "mean_coordination": 5.4, "mean_bond_length_angstrom": 2.229, "formation_energy_ev_per_atom": -3.519, "static_dielectric_constant": 17.762, "refractive_index": 1.887, "tauc_gap_ev": 5.685, "bulk_modulus_gpa": 81.188, "shear_modulus_gpa": 33.208, "electronic_dielectric_constant": 3.473, "hse06_gap_between_levels_at_gamma_ev": 5.15, "failures": [], "structure_from_the_learned_potential": {"cubic_cell_side_angstrom": 11.465, "positions_angstrom": {"Al": [[0.314, 1.314, 10.155], [1.929, 7.572, 0.352], [9.221, 7.383, 5.492], [6.972, 5.68, 3.98], [2.115, 4.626, 7.929], [4.075, 10.573, 6.649], [0.044, 3.472, 6.097], [11.393, 8.834, 2.077], [2.599, 8.311, 3.314], [8.674, 1.448, 10.873], [8.673, 7.552, 2.463], [2.535, 3.2, 10.456], [11.277, 7.648, 9.917], [4.357, 10.897, 3.928], [10.226, 10.202, 11.392], [0.284, 0.549, 7.272], [10.15, 5.809, 7.334], [6.917, 5.562, 7.157]], "La": [[7.869, 11.149, 2.034], [7.285, 4.429, 0.987], [2.444, 10.167, 9.562], [10.889, 10.957, 4.484], [8.642, 2.377, 7.888], [0.527, 5.653, 3.442], [1.574, 11.399, 1.447], [4.26, 6.299, 9.604], [9.879, 9.688, 8.012], [4.769, 1.216, 0.767], [1.462, 8.123, 6.631], [6.426, 10.604, 9.707], [2.393, 2.076, 4.452], [5.095, 2.398, 7.999], [5.685, 8.234, 1.256], [3.803, 5.275, 5.495], [11.028, 4.462, 10.871], [6.305, 2.451, 4.319], [9.989, 2.665, 2.868], [7.95, 6.888, 10.107], [3.938, 4.953, 1.725], [7.314, 10.711, 5.682]], "O": [[6.987, 3.915, 7.68], [7.686, 9.962, 7.934], [5.975, 0.241, 3.563], [8.41, 2.053, 1.043], [4.405, 2.968, 5.445], [5.408, 3.133, 2.002], [8.344, 6.819, 4.085], [10.368, 6.505, 8.914], [0.61, 8.771, 8.868], [10.002, 0.445, 7.596], [6.257, 6.509, 8.441], [5.663, 6.152, 2.914], [2.506, 7.212, 4.684], [0.098, 11.189, 10.866], [10.955, 3.916, 4.522], [6.382, 8.485, 10.582], [6.067, 10.799, 0.648], [6.203, 5.51, 5.549], [10.172, 2.091, 10.12], [10.388, 4.086, 7.302], [8.514, 6.38, 6.853], [8.004, 6.731, 1.098], [3.88, 4.419, 7.892], [4.069, 2.399, 10.19], [2.55, 4.38, 3.586], [6.987, 1.422, 6.399], [2.868, 4.755, 11.201], [8.777, 11.14, 11.052], [7.643, 8.967, 2.537], [0.4, 1.156, 3.156], [8.745, 4.714, 10.638], [3.202, 11.219, 11.392], [7.325, 1.566, 9.724], [9.332, 9.12, 5.629], [5.582, 5.83, 0.028], [7.765, 4.171, 3.421], [10.441, 7.497, 2.568], [2.151, 6.37, 7.934], [0.401, 10.407, 6.546], [3.185, 9.314, 7.472], [1.368, 3.706, 9.19], [10.319, 10.201, 1.742], [5.213, 9.993, 5.429], [10.997, 4.396, 1.73], [3.243, 0.022, 5.34], [9.931, 8.682, 10.515], [1.328, 2.18, 11.332], [8.934, 0.627, 4.035], [1.041, 9.292, 3.38], [0.946, 9.011, 0.671], [3.902, 9.41, 2.976], [0.646, 6.636, 11.05], [3.412, 0.706, 2.766], [10.833, 6.708, 5.929], [0.366, 1.732, 6.0], [3.278, 8.057, 10.847], [1.188, 0.788, 8.714], [4.697, 11.44, 8.073], [2.371, 7.083, 1.996], [1.636, 4.157, 6.297]]}}, "structure_relaxed_by_dft": {"cubic_cell_side_angstrom": 11.449, "positions_angstrom": {"Al": [[0.32, 1.315, 10.133], [1.919, 7.57, 0.345], [9.211, 7.371, 5.472], [6.959, 5.672, 3.973], [2.113, 4.61, 7.918], [4.081, 10.547, 6.647], [0.049, 3.462, 6.094], [11.368, 8.825, 2.076], [2.589, 8.307, 3.309], [8.665, 1.453, 10.859], [8.652, 7.552, 2.462], [2.535, 3.191, 10.436], [11.246, 7.633, 9.898], [4.355, 10.883, 3.929], [10.215, 10.185, 11.368], [0.292, 0.547, 7.256], [10.136, 5.8, 7.318], [6.914, 5.557, 7.136]], "La": [[7.87, 11.142, 2.028], [7.282, 4.416, 0.983], [2.436, 10.162, 9.547], [10.874, 10.944, 4.486], [8.646, 2.38, 7.893], [0.523, 5.647, 3.434], [1.56, 11.382, 1.453], [4.262, 6.305, 9.582], [9.874, 9.671, 8.0], [4.764, 1.201, 0.784], [1.455, 8.12, 6.623], [6.418, 10.595, 9.696], [2.385, 2.081, 4.443], [5.111, 2.396, 7.994], [5.665, 8.251, 1.264], [3.79, 5.275, 5.489], [11.025, 4.458, 10.862], [6.301, 2.446, 4.317], [9.964, 2.67, 2.891], [7.923, 6.876, 10.089], [3.928, 4.961, 1.709], [7.301, 10.674, 5.687]], "O": [[6.998, 3.917, 7.68], [7.674, 9.91, 7.938], [5.966, 0.24, 3.56], [8.396, 2.049, 1.047], [4.403, 2.965, 5.444], [5.382, 3.136, 1.999], [8.32, 6.81, 4.073], [10.335, 6.506, 8.893], [0.609, 8.756, 8.858], [9.993, 0.442, 7.572], [6.241, 6.508, 8.408], [5.648, 6.142, 2.911], [2.486, 7.203, 4.675], [0.105, 11.169, 10.835], [10.944, 3.925, 4.526], [6.348, 8.471, 10.559], [6.065, 10.766, 0.656], [6.188, 5.485, 5.536], [10.162, 2.088, 10.101], [10.371, 4.074, 7.293], [8.505, 6.367, 6.828], [7.977, 6.733, 1.1], [3.874, 4.402, 7.913], [4.073, 2.383, 10.196], [2.559, 4.378, 3.578], [6.998, 1.412, 6.402], [2.844, 4.758, 11.171], [8.769, 11.13, 11.026], [7.618, 8.964, 2.555], [0.386, 1.152, 3.144], [8.742, 4.7, 10.631], [3.198, 11.19, 11.388], [7.307, 1.58, 9.724], [9.324, 9.11, 5.616], [5.588, 5.784, 11.445], [7.754, 4.162, 3.421], [10.418, 7.492, 2.58], [2.152, 6.352, 7.889], [0.426, 10.392, 6.535], [3.198, 9.287, 7.476], [1.356, 3.686, 9.171], [10.29, 10.186, 1.733], [5.208, 9.949, 5.421], [10.981, 4.384, 1.73], [3.259, 0.028, 5.342], [9.904, 8.67, 10.489], [1.328, 2.175, 11.32], [8.913, 0.64, 4.03], [1.038, 9.29, 3.373], [0.933, 9.007, 0.665], [3.895, 9.404, 2.975], [0.635, 6.632, 11.034], [3.402, 0.716, 2.767], [10.827, 6.704, 5.915], [0.361, 1.726, 5.98], [3.27, 8.059, 10.826], [1.202, 0.793, 8.694], [4.703, 11.421, 8.069], [2.372, 7.086, 1.988], [1.647, 4.131, 6.285]]}}, "run_times": ["melt and quench on the learned potential PET-MAD-S 1.6 (with VASP's single points, to correct its pressure), 6 runs (100 atoms): 6,415 to 9,194 s each on 4 vCPUs (AMD EPYC, Intel Xeon).", "r²SCAN+rVV10 relaxation in VASP, 6 runs (100 atoms): 487 to 689 s each on 16 vCPUs (AMD EPYC).", "r²SCAN response to a field in VASP, 4 runs (100 atoms): 2,540 to 3,140 s each on 16 vCPUs (AMD EPYC, Intel Xeon).", "r²SCAN+rVV10 force constants in VASP, 4 runs (100 atoms): 886 to 1,556 s each on 16 vCPUs (AMD EPYC).", "r²SCAN+rVV10 elastic constants in VASP, 6 runs (100 atoms): 1,343 to 2,315 s each on 16 vCPUs (AMD EPYC).", "HSE06 levels in VASP, 4 runs (100 atoms): 283 to 625 s each on 16 vCPUs (AMD EPYC, Intel Xeon).", "r²SCAN optical spectrum in VASP, 4 runs (100 atoms): 888 to 1,522 s each on 16 vCPUs (AMD EPYC)."]}